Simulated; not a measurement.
{"formula": "Fe2AlO4", "space_group": "I-4m2", "property": "band gap", "method": {"name": "HSE06, without phonons or spin–orbit coupling", "program": "dft", "known_error": "In our tests on 44 magnetic insulators of 3d metals, HSE06 missed the measured gap, mostly an edge of absorption, by 0.7 eV on average, and was usually too wide."}, "notes": ["Whether the gap is direct is judged in the zone of the magnetic cell, which is twice as large as the crystal's primitive cell and folds its bands.", "HSE06 can hold up moments and open a false gap in a compound that is really a metal, as many with one d electron or a mixed valence are.", "The remaining notes are on the crystal's structure and ground state.", "r²SCAN+U can choose the wrong magnetic order, or give one to a crystal that really has none.", "With a U, an order of the d orbitals can distort a crystal far more than it really does."], "caution": "The crystal's structure or ground state is in some doubt; see the notes after the results.", "values": {"band_gap_eV": 0.54, "gap_type": "direct", "least_direct_gap_eV": 0.54, "sizes_of_the_largest_moments_within_atomic_spheres_μB": {"Fe": 3.8, "O": 0.18}}, "structure": {"cell": {"a": 5.88, "c": 8.252}, "sites": [["Fe", "8i", 0.2445, 0, 0.3742], ["Al", "2a", 0, 0, 0], ["Al", "2c", 0, 0.5, 0.25], ["O", "8i", 0.2482, 0, 0.1271], ["O", "8i", 0.2542, 0, 0.6231]], "relaxed_in": "r²SCAN+U (U = 2.5 eV on Fe)", "starting_structure": "a calculated one from the Materials Project"}, "ground_state": {"method": "r²SCAN+U", "program": "dft", "energy_above_hull_meV_per_atom": 62, "band_gap_eV": 0.14, "magnetic_order": "antiferromagnetic", "kind_of_order_is_decided_in_this_method": false}, "notes_on_the_results": {"notes": ["The remaining notes are on the crystal's structure and ground state.", "The crystal's structure is within 0.1 Å of space group Fd-3m.", "The crystal's relaxation began in space group Fd-3m with 14 atoms in the primitive cell, and didn't keep that symmetry.", "Another structure of this formula, one from the Materials Project in space group Imma, which starts out like the crystal and relaxes to a lower minimum, lies 6 meV per atom below the crystal.", "Against the structure on which the magnetic orders were first compared, the lowest one's relaxation shifts atoms by up to 0.04 Å."]}, "run_times": {"this_property": ["HSE06 single point with band energies, 7 runs (28 atoms, 32 k-points, spin-polarised): from 3.7 min (bands at 3 k-points) to 7.2 min (bands at 1 k-point) on 16 vCPUs, summing to 40 min.", "PBEsol+U single point, 2 runs (28 atoms, 8 k-points, spin-polarised): 11 to 15 s each on 4 vCPUs (AMD EPYC).", "PBEsol+U search for the lowest filling of the orbitals (28 atoms, 8 k-points, spin-polarised, light settings): 1.9 min on 4 vCPUs (AMD EPYC).", "Together these used 11 vCPU-hours."]}}